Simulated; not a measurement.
{"formula": "Y8Ge3AsTe4", "space_group": "R-3m", "property": "surface energy and work function", "of": {"face": "(1 0 -1 1)", "terminations": ["2 Y, with Ge2Te2 at 1.65 Å beneath it as cut", "2 Y, with GeAsTe2 at 1.67 Å beneath it as cut"]}, "method": {"name": "r²SCAN+rVV10 on a slab", "program": "dft", "known_error": "In our r²SCAN tests, work functions were 0.2 eV too low on average and up to 0.7 (37 faces of 16 crystals), and five elements' mean surface energies within 21% of measurement; compounds' are untested."}, "notes": ["The surface stress is rough: in our test on one face of a metal, it went from 0.8 to 1.9 N/m with the mesh and the thickness.", "The cut parts a slightly buckled plane of atoms, and a face that ends in the whole plane can have very different values.", "The cut breaks 12.7 Y–Te (3.12 to 3.15 Å), 4.8 Y–Ge (2.88 to 2.89 Å) and 1.6 Y–As (2.90 Å) bonds per nm², for the two new faces together.", "The slab's two sides differ, so its energy and stress are their means, and any pair of numbers is in the order of the terminations.", "The slab is bare and stoichiometric. A learned potential (PET-OMat) chose its cut and starting positions, from which r²SCAN+rVV10 relaxed it, with its middle held. A reconstruction may have been missed, and no other thickness was tried.", "The values leave out spin–orbit coupling."], "values": {"mean_surface_energy_J_per_m2": 1.49, "work_function_eV": [2.07, 2.16], "mean_tensile_surface_stress_averaged_over_directions_N_per_m": -0.3, "outer_atoms_move_out_from_slab_middle_A": [{"Y": -0.42}, {"Y": -0.47}]}, "structure": {"cell": {"a": 8.446, "c": 21.154}, "sites": [["Y", "6c", 0, 0, 0.24], ["Y", "18h", 0.1651, 0.8349, 0.0937], ["Ge", "9d", 0.5, 0, 0.5], ["As", "3b", 0, 0, 0.5], ["Te", "3a", 0, 0, 0], ["Te", "9e", 0.5, 0, 0]], "relaxed_in": "r²SCAN+rVV10", "starting_structure": "a calculated one from the Alexandria database", "slab": {"atoms": 32, "thickness_A": 13.8, "surface_cell": {"a": 8.45, "b": 8.57, "gamma": 119.5}}}, "ground_state": {"method": "r²SCAN+rVV10", "program": "dft", "energy_above_hull_meV_per_atom": 0, "magnetic_order": "none"}, "run_times": {"this_property": ["The learned potential PET-OMat, first guess at the structure, which DFT may not use (16 atoms): 7 s on 4 vCPUs (AMD EPYC).", "The learned potential PET-OMat, screening and relaxations of candidate slabs, 3 runs (at most 112 atoms): from 33 s (1 face) to 2.7 min (13 faces) on 16 vCPUs, summing to 4.0 min.", "r²SCAN+rVV10 relaxation in a fixed cell, 3 runs (32 atoms, 25 k-points, cell with vacuum): from 47 s (4 steps) to 2.5 min (5 steps) on 16 vCPUs (Intel Xeon), summing to 4.9 min.", "r²SCAN+rVV10 single point, 6 runs: from 53 s (16 atoms, 490 k-points) to 2.3 min (16 atoms, 539 k-points) on 16 vCPUs (Intel Xeon), summing to 7.5 min.", "Together these used 4.4 vCPU-hours.", "These runs were for 3 cuts of its faces together."]}}